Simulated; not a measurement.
{"formula": "V5Mo2Ir", "space_group": "I4/mmm", "property": "Mössbauer parameters", "of": {"nucleus": "193Ir"}, "method": {"name": "r²SCAN", "program": "dft", "known_error": "These runs use's own PAW data, which differ from the ground state's."}, "notes": ["Spin–orbit coupling is left out, which can move the gradients at and beside Ir. In our tests it moved some heavy elements' by next to nothing, and Bi's in Bi₂Se₃ by over half."], "structure": {"cell": {"a": 6.038, "c": 6.052}, "sites": [["V", "2a", 0, 0, 0], ["V", "8f", 0.25, 0.25, 0.25], ["Mo", "4c", 0, 0.5, 0], ["Ir", "2b", 0, 0, 0.5]], "relaxed_in": "r²SCAN", "starting_structure": "a calculated one from the Alexandria database"}, "values": {"sites": {"Ir": {"isomer_shift_mm_per_s": 1.94, "quadrupole_splitting_mm_per_s": -0.06, "Vzz_1e21_V_per_m2": -0.36, "asymmetry": 0, "Vzz_axis": "along c"}}}, "ground_state": {"method": "r²SCAN", "program": "dft", "energy_above_hull_meV_per_atom": 16, "magnetic_order": "none"}, "notes_on_the_results": {"notes": ["The parameters are for atoms at rest. Velocities are for the γ ray of 73 keV. The splitting has the sign of eQVzz, for the ground level's tabulated quadrupole moment Q of +751 mb (Stone, IAEA, INDC(NDS)-0833, 2021).", "At Ir, a coarser mesh of k-points changes the quadrupole splitting by 0.01 mm/s.", "By Löwdin's projections in the DFT code, Ir's d orbitals hold 7.85 electrons, and dxy + dx²−y² − (dxz + dyz)/2 − dz² is 0.00, with z along the axis of Vzz. These counts move charge from anions to cations, so they compare only between sites with like neighbours, and to about 0.03 electron. A positive imbalance makes Vzz more positive, but uneven p orbitals, which aren't counted, often outweigh it.", "The isomer shift is against Ir metal, from the density at the nucleus by a straight line that is fitted to the measured shifts of 7 sites. So few sites make the known error itself unsure, and five of them are complex ions, which we calculated in salts of our own choice."]}, "run_times": {"this_property": ["r²SCAN single point with electric field gradients (8 atoms, 16×16×16 k-mesh): 1.9 min on 4 vCPUs (Intel Xeon).", "r²SCAN single point with electric field gradients on a coarser k-mesh as a check (8 atoms, 12×12×12 k-mesh): 49 s on 4 vCPUs (Intel Xeon).", "r²SCAN single point (8 atoms, 768 k-points): 16 s on 4 vCPUs (AMD EPYC).", "Together these used 12 vCPU-minutes."]}}